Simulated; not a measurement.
{"formula": "Sn(NH3)2F4", "space_group": "P2_1/c", "property": "Mössbauer parameters", "of": {"nucleus": "119Sn"}, "method": {"name": "r²SCAN+rVV10", "program": "dft", "known_error": "In our tests its isomer shifts missed 27 measured ones by 0.12 mm/s on average, and its splittings were typically a quarter off, and too large for tin(II)."}, "notes": ["The parameters are for atoms at rest. Velocities are for the γ ray of 23.87 keV. The splitting has the sign of eQVzz, for the excited level's tabulated quadrupole moment Q of −132 mb (Stone, IAEA, INDC(NDS)-0833, 2021).", "The isomer shift is against CaSnO₃ or SnO₂, from the density at the nucleus by a straight line that is fitted to the measured shifts of 27 sites. How well it ranks similar crystals hasn't been tested.", "Spin–orbit coupling is left out, which can move the gradients at and beside Sn. In our tests it moved some heavy elements' by next to nothing, and Bi's in Bi₂Se₃ by over half.", "The remaining notes are on the crystal's structure and ground state.", "In a crystal of molecules, the gap in r²SCAN+rVV10 was typically 35 to 45% narrower than by G₀W₀ in our tests."], "structure": {"cell": {"a": 5.057, "b": 6.049, "c": 8.451, "beta": 114.73}, "sites": [["Sn", "2a", 0, 0, 0], ["N", "4e", 0.2699, 0.2111, 0.5653], ["H", "4e", 0.205, 0.1133, 0.4565], ["H", "4e", 0.2479, 0.1266, 0.6636], ["H", "4e", 0.4839, 0.2521, 0.1014], ["F", "4e", 0.0096, 0.5065, 0.7381], ["F", "4e", 0.3424, 0.6968, 0.5791]], "relaxed_in": "r²SCAN+rVV10", "starting_structure": "a calculated one from the Materials Project"}, "values": {"sites": {"Sn": {"isomer_shift_mm_per_s": -0.02, "quadrupole_splitting_mm_per_s": 0.7, "Vzz_1e21_V_per_m2": -7.92, "asymmetry": 0.63, "Vzz_axis": "towards a neighbouring N"}}}, "ground_state": {"method": "r²SCAN+rVV10", "program": "dft", "energy_above_hull_meV_per_atom": 0, "magnetic_order": "none"}, "notes_on_the_results": {"notes": ["By Löwdin's projections, Sn's valence shell holds 0.78 s and 1.28 p electrons, of which the p orbital along the axis of Vzz holds 0.52 electrons, and the two across it 0.38 each on average. These counts move charge from anions to cations, so they compare only between sites with like neighbours, and to about 0.03 electron. In our tests an imbalance of under 0.2 electron followed the gradient poorly. In a few test crystals an s electron was worth about +3.6 mm/s of shift, and a p electron −0.4."]}, "run_times": {"this_property": ["r²SCAN+rVV10 single point with electric field gradients (26 atoms, 144 k-points): 11 s on 16 vCPUs (AMD EPYC).", "r²SCAN+rVV10 single point (26 atoms, 144 k-points): 10 s on 16 vCPUs (AMD EPYC).", "Together these used 5.6 vCPU-minutes."]}}